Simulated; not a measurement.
{"formula": "Fe2As", "space_group": "P4/nmm", "property": "the elastic constants, and the bulk, shear and Young's moduli, in a hybrid", "method": {"name": "small strains in a hybrid, starting from the crystal as relaxed in r²SCAN0", "program": "dft", "run_in": "r²SCAN0", "as_run": ["There are no elastic constants in r²SCAN0. A strained cell's energy doesn't fit a stress that is linear in the strain, as happens near an instability. That was in r²SCAN at r²SCAN0's lattice, where the cells are first relaxed, so none was run in r²SCAN0."], "in_general": "The crystal is strained slightly along each independent direction, in the hybrid that relaxed it and its own magnetic order. Each cell's atoms are relaxed on a coarse k-mesh, and r²SCAN's change of stress on a fine one corrects for that, except in a magnetic or correlated insulator, or where a strain nearly closes r²SCAN's gap. The moduli are Hill's means at 0 K. The DFT code relaxes the crystal and each strained cell's atoms, and gives the stresses. Our own scripts combine them and fit the constants."}, "values": {"bulk_modulus_in_GPa": null, "shear_modulus_in_GPa": null, "Young's_modulus_in_GPa": null}, "structure": {"origin_choice": 2, "cell": {"a": 3.685, "c": 6.522}, "sites": [["Fe", "2a", 0.75, 0.25, 0], ["Fe", "2c", 0.25, 0.25, 0.3494], ["As", "2c", 0.25, 0.25, 0.7267]], "relaxed_in": "r²SCAN0", "starting_structure": "a measured one from the Crystallography Open Database"}, "notes_on_the_results": {"notes": ["There are no elastic constants in r²SCAN0. A strained cell's energy doesn't fit a stress that is linear in the strain, as happens near an instability. That was in r²SCAN at r²SCAN0's lattice, where the cells are first relaxed, so none was run in r²SCAN0."]}, "run_times": {"this_calculation": ["r²SCAN relaxation in a fixed cell for the elastic constants, 5 runs (6 atoms, 3,564 k-points, spin-polarised): from 2.6 min (6 steps) to 11 min (8 steps) on 16 vCPUs, summing to 35 min."]}}